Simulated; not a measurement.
{"material": "ZnO with Mn on 4.17% of the cation sites, stress-free", "series": ["ZnO with 2 X on cation sites, in a cell of 48 formula units, stress-free: the element X changes", "ZnO with n Mn on cation sites, in a cell of 48 formula units, stress-free: the number n changes"], "method": "Plane-wave PAW DFT in our DFT code, with static nuclei, in a neutral periodic cell of 48 formula units, Zn46Mn2O48. Structures were searched with the learned potential PET-MAD, which also proposed the steps, and relaxed on r²SCAN+rVV10's forces at the k-point (¼, ¼, ¼). Values in r²SCAN, PBEsol and LDA are each relaxed again in that functional, on its own lattice, and HSE06's are single points on the r²SCAN+rVV10 structures. Energies, gaps and charges are taken on four k-points that include Γ, after a search for lower electronic states, which also tries spin in the main method, and in the others if the gap is narrow. A gap is between the last filled and the first empty level there, a defect's included. The smooth cutoff is centred at 570 eV, or 510 eV in HSE06. The cell's size and c/a are free, and it keeps its hexagonal shape. The cations are in one fixed quasi-random arrangement. The moments of Mn start high and parallel, and there is no Hubbard U. The search for lower states seldom changes that order, though opposed moments can lie lower, and by unlike amounts in different structures. Coordinations are Hoppe's effective ones, with their weighted bond lengths. The dopants' and vacancies' sites aren't searched again in the reversed state, so it can differ in energy. Uniform reversal is a climbing elastic band on which the columns of atoms along c are held in step. The atoms are otherwise free. A barrier is its top over the starting state. That top wasn't tested for a second unstable direction, so a lower way may lie beside it. The polarisation is half the charge that a reversal moves along c, by Berry phases. Those phases, and the images' and the reversed state's energies, are at (¼, ¼, ¼). The steepest slope is the field along c at which the band's own path would run downhill throughout. Nothing is relaxed in a field, so it only estimates the intrinsic coercive field. Real films switch by nuclei and moving walls, at lower fields. The free path holds no atoms, and its barrier depends on the cell's size. It was searched with PET-MAD, on which its way between the saddles rests. The other methods have only the saddle that is highest in the main one.", "known_errors": ["The checks against measurements give mean differences, for r²SCAN+rVV10 unless another method is named. Our marks were set beforehand. A value's is in brackets, and changes between compositions or stresses have to be within 50% of their size, with 80% going the right way.", "The polarisation, against the remanent one of AlScN, AlBN, AlYN, AlGdN, GaScN and ZnMgO films: 7% off on 15 values (mark 10%); the changes are 37% off; 6 of 6 go the right way. This met our marks.", "The steepest slope of a uniform reversal's energy against its polarisation, in stress-free cells, against alloy films' coercive fields: 4.0 times as large on 9 values (mark 50%). This missed our marks. In clamped AlScN it's 6 times. Films switch by nuclei and moving walls.", "That slope's relative changes, against those of coercive fields: the changes are 39% off; 12 of 14 go the right way. This met our marks.", "Barriers have no measured values. Other dopants weren't checked, nor the effects of vacancies.", "VASP's r²SCAN+rVV10 differs by 1% on 6 barriers (of 228 meV per formula unit on average).", "In undoped crystals, on 24 barriers (of 409 meV per formula unit on average), the differences from the RPA are 3% for r²SCAN+rVV10, 4% for r²SCAN, 8% for PBEsol, 4% for LDA and 2% for HSE06.", "The free path is searched twice, the second time harder, and the lower sound one is kept. ", "Our DFT code warns that the Berry phases' mesh is coarse, but 2×2×4 k-points changed 7 polarisations by 0.2% at most.", "Another quasi-random arrangement of the dopants changed 12 uniform barriers by 4% on average, and 19 meV per formula unit at most."], "doubts": ["Some of these results are doubtful; see the notes after them."], "starting_state": {"r²SCAN+rVV10": {"a_A": 3.231, "c_A": 5.204, "c_over_a": 1.611, "mean_u": 0.3796, "least_and_most_buckling_of_a_column_A": [0.59, 0.63], "volume_per_cation_site_A3": 23.52, "by_element": {"Zn": {"coordination": 4.0, "bond_A": 1.967, "bader_charge_e": 1.29}, "Mn": {"coordination": 4.0, "bond_A": 2.03, "bader_charge_e": 1.43}, "O": {"coordination": 4.0, "bond_A": 1.969, "bader_charge_e": -1.29}}, "moment_muB": 10.0}, "gap_eV": {"r²SCAN+rVV10": 0.29, "HSE06": 1.85}}, "uniform_reversal": {"by the layered hexagonal structure": {"motion": "Each buckled layer flattens, and buckles the other way.", "barrier_meV_per_formula_unit": {"r²SCAN+rVV10": 103.6, "r²SCAN": 114.8, "PBEsol": 115.9, "LDA": 118.3, "HSE06": 126.8}, "no_polarisation": {"r²SCAN+rVV10": "The gap falls under 0.15 eV on this route.", "r²SCAN": "The gap falls under 0.15 eV on this route.", "PBEsol": "The gap falls under 0.15 eV on this route.", "LDA": "The gap falls under 0.15 eV on this route."}, "reversed_state's_energy_meV_per_formula_unit": {"r²SCAN+rVV10": 0.0, "r²SCAN": 0.0, "PBEsol": 0.0, "LDA": 0.0}, "r²SCAN+rVV10": {"images": {"energy_meV_per_formula_unit": [0.0, 7.3, 26.0, 51.4, 78.5, 98.8, 104.2, 99.9, 79.6, 51.8, 26.1, 7.3, 0.0], "largest_force_left_eV_per_A": 0.03}}, "top": {"r²SCAN+rVV10": {"a_A": 3.419, "c_A": 4.447, "c_over_a": 1.301, "mean_u": 0.4978, "least_and_most_buckling_of_a_column_A": [0.01, 0.01], "volume_per_cation_site_A3": 22.51, "by_element": {"Zn": {"coordination": 4.4, "bond_A": 2.025, "bader_charge_e": 1.31}, "Mn": {"coordination": 4.7, "bond_A": 2.09, "bader_charge_e": 1.47}, "O": {"coordination": 4.4, "bond_A": 2.027, "bader_charge_e": -1.32}}, "moment_muB": 10.0}, "gap_eV": {"r²SCAN+rVV10": 0.01, "HSE06": 1.53}}}}, "lowest_free_path_found": {"search": "PET-MAD relaxed 10 paths, towards 1 reversed state. The one that was kept, by its r²SCAN+rVV10 top, began as the route by the layered hexagonal structure, taken by single columns. It has 18 high summits in PET-MAD, of which r²SCAN+rVV10 refined 5.", "barrier_meV_per_formula_unit": {"r²SCAN+rVV10": 65.3, "r²SCAN": 59.8, "PBEsol": 57.1, "LDA": 64.7, "HSE06": 53.0}, "r²SCAN+rVV10": {"barrier_eV_per_cell": 3.13, "barrier_over_the_lowest_uniform_one": 0.63, "columns_at_the_top": {"under a fifth of the way": 10, "on their way": 1, "over four fifths of the way": 13}}, "top": {"r²SCAN+rVV10": {"a_A": 3.256, "c_A": 5.237, "c_over_a": 1.608, "mean_u": 0.5169, "least_and_most_buckling_of_a_column_A": [-0.65, 0.64], "volume_per_cation_site_A3": 24.04, "by_element": {"Zn": {"coordination": 3.9, "bond_A": 1.964, "bader_charge_e": 1.29}, "Mn": {"coordination": 4.0, "bond_A": 2.025, "bader_charge_e": 1.44}, "O": {"coordination": 3.9, "bond_A": 1.966, "bader_charge_e": -1.3}}, "moment_muB": 10.0}, "gap_eV": {"r²SCAN+rVV10": 0.2, "HSE06": 1.76}}}, "changes": {"from": "ZnO, stress-free", "the barrier to uniform reversal by the layered hexagonal structure, in meV per formula unit": {"r²SCAN+rVV10": -4.0, "r²SCAN": -4.0, "PBEsol": -5.8, "LDA": -6.1, "HSE06": -4.4, "methods_agree_on_the_sign": "yes"}, "the barrier on the lowest free path found, in meV per formula unit": {"r²SCAN+rVV10": -1.6, "r²SCAN": -2.1, "PBEsol": -2.7, "LDA": -2.5, "HSE06": -2.7, "methods_agree_on_the_sign": "too close to tell"}}, "r²SCAN+rVV10_structure_at_the_top_by_the_layered_hexagonal_structure": {"cell_A": [[10.257, 0.0, 0.0], [0.0, 11.844, 0.0], [0.0, 0.0, 8.895]], "fractional_positions": {"Zn": "0.0004 0.0004 0.9702; 0.1664 0.2507 0.9701; 0.0009 0.1669 0.2202; 0.1665 0.4176 0.2202; 0.9992 0.0004 0.4707; 0.1656 0.2522 0.4707; 0.0003 0.1668 0.7207; 0.1665 0.4173 0.7207; 0.9997 0.4999 0.9701; 0.1666 0.7494 0.9700; 0.0008 0.6663 0.2203; 0.1657 0.9156 0.2197; 0.9991 0.4997 0.4708; 0.1656 0.7481 0.4709; 0.9996 0.6663 0.7207; 0.1658 0.9158 0.7211; 0.3329 0.0003 0.9703; 0.5000 0.2499 0.9702; 0.3324 0.1681 0.2198; 0.4991 0.4153 0.2203; 0.5009 0.2513 0.4707; 0.3330 0.1679 0.7210; 0.4999 0.4168 0.7207; 0.3334 0.4999 0.9702; 0.4991 0.7503 0.9697; 0.3321 0.6664 0.2203; 0.4999 0.9177 0.2198; 0.3334 0.4999 0.4707; 0.5002 0.7489 0.4712; 0.3333 0.6664 0.7206; 0.5009 0.9164 0.7211; 0.6668 0.0003 0.9702; 0.8335 0.2494 0.9702; 0.6666 0.1667 0.2201; 0.8344 0.4145 0.2202; 0.6679 0.0003 0.4707; 0.8335 0.2491 0.4707; 0.6666 0.1668 0.7208; 0.8336 0.4159 0.7207; 0.6669 0.4986 0.9699; 0.8343 0.7509 0.9698; 0.8344 0.9186 0.2201; 0.6675 0.4986 0.4711; 0.8343 0.7510 0.4711; 0.6671 0.6664 0.7209; 0.8334 0.9172 0.7208", "Mn": "0.3330 0.0004 0.4704; 0.6671 0.6663 0.2201", "O": "0.0009 0.0011 0.2184; 0.1663 0.2511 0.2186; 0.0006 0.1668 0.4699; 0.1660 0.4182 0.4689; 0.0003 0.0003 0.7203; 0.1663 0.2508 0.7201; 0.0002 0.1669 0.9689; 0.1667 0.4173 0.9698; 0.9993 0.4999 0.2189; 0.1666 0.7494 0.2186; 0.9991 0.6656 0.4703; 0.1614 0.9134 0.4692; 0.9998 0.4997 0.7199; 0.1666 0.7495 0.7201; 0.9998 0.6663 0.9684; 0.1666 0.9162 0.9695; 0.3324 0.0009 0.2187; 0.4997 0.2492 0.2187; 0.3329 0.1726 0.4698; 0.5003 0.4175 0.4701; 0.3330 0.0002 0.7199; 0.5004 0.2501 0.7201; 0.3329 0.1670 0.9689; 0.4996 0.4166 0.9687; 0.3337 0.5000 0.2197; 0.4949 0.7525 0.2185; 0.3332 0.6665 0.4703; 0.5051 0.9142 0.4701; 0.3333 0.4997 0.7190; 0.5001 0.7496 0.7202; 0.3332 0.6662 0.9684; 0.4999 0.9171 0.9686; 0.6668 0.0001 0.2185; 0.8340 0.2485 0.2198; 0.6663 0.1667 0.4691; 0.8337 0.4156 0.4701; 0.6668 0.0005 0.7203; 0.8333 0.2494 0.7190; 0.6667 0.1669 0.9697; 0.8337 0.4158 0.9687; 0.6671 0.4941 0.2188; 0.8386 0.7533 0.2194; 0.6677 0.6657 0.4700; 0.8335 0.9172 0.4701; 0.6671 0.4996 0.7200; 0.8334 0.7505 0.7194; 0.6670 0.6665 0.9688; 0.8335 0.9172 0.9686"}}, "notes_on_the_results": {"doubts": ["In r²SCAN+rVV10 the top of the route by the layered hexagonal structure has almost no gap, for which these k-points are few."]}, "run_times": ["one route's r²SCAN+rVV10 relaxations and elastic bands in our DFT code, with starts and steps from PET-MAD (96 atoms): 1,375 s on 8 vCPUs (AMD EPYC 9755).", "a search for paths with PET-MAD, and its r²SCAN+rVV10 saddles in our DFT code, 2 runs (96 atoms): 2,250 to 4,497 s each on 16 vCPUs (Intel Xeon 6975P-C, Intel Xeon Platinum 8488C).", "r²SCAN+rVV10 single points in our DFT code, with a search for lower electronic states and Bader charges (96 atoms): 1,714 s on 8 vCPUs (AMD EPYC 9755).", "the phases, bands and saddle relaxed again in r²SCAN, in our DFT code, with steps from PET-MAD (96 atoms): 722 s on 8 vCPUs (AMD EPYC 9755).", "r²SCAN single points in our DFT code, with a search for lower electronic states (96 atoms): 1,586 s on 8 vCPUs (AMD EPYC 9755).", "the phases, bands and saddle relaxed again in PBEsol, in our DFT code, with steps from PET-MAD (96 atoms): 842 s on 8 vCPUs (AMD EPYC 9755).", "PBEsol single points in our DFT code, with a search for lower electronic states (96 atoms): 1,122 s on 8 vCPUs (AMD EPYC 9755).", "the phases, bands and saddle relaxed again in LDA, in our DFT code, with steps from PET-MAD (96 atoms): 771 s on 8 vCPUs (AMD EPYC 9755).", "LDA single points in our DFT code, with a search for lower electronic states (96 atoms): 919 s on 8 vCPUs (AMD EPYC 9755).", "HSE06 single points in our DFT code, with a search for lower electronic states (96 atoms): 112 s on one H100.", "r²SCAN+rVV10 single points in our DFT code, with a search for lower electronic states and Berry phases (96 atoms): 2,537 s on 8 vCPUs (AMD EPYC 9755).", "r²SCAN single points in our DFT code, with a search for lower electronic states and Berry phases (96 atoms): 2,438 s on 8 vCPUs (AMD EPYC 9755).", "PBEsol single points in our DFT code, with a search for lower electronic states and Berry phases (96 atoms): 1,174 s on 8 vCPUs (AMD EPYC 9755).", "LDA single points in our DFT code, with a search for lower electronic states and Berry phases (96 atoms): 902 s on 8 vCPUs (AMD EPYC 9755)."]}